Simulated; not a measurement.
{"material": "I4/mmm Gd₂BiO₂(101) on P4/mmm NbIr(100)", "family": "joints between two conductors", "design": {"substrate": "NbIr", "film": "Gd2BiO2", "fit": 1}, "method": "One abrupt interface between two stoichiometric slabs in vacuum, at 0 K, with the film strained to the substrate. Indices are on the axes of each space group's standard setting. Each crystal was relaxed beforehand in r²SCAN+rVV10 in VASP. The learned potential PET-MAD ranked its faces and endings, and with D3 chose the arrangement, and but for magnetic metals and some other magnets set the film's thinning and inner displacements and each slab's far face, which DFT holds as they are. r²SCAN+rVV10 in our DFT code (PAW, 480 eV, dipole correction) relaxed up to 6 Å on each side of the interface, and the same atoms of each slab alone, for up to three pairs of endings. The values are those of the pair with the highest work of separation less the cost of its two cuts, which is the potential's less what the bare slabs gain in DFT.", "check_against_measurements": {"summary": "The works were compared with published values for 30 pairs. The 6 pairs of solid elements, whose values rest on estimated surface energies, were 0.27 J/m² off (root mean square), but the 24 of a metal on a carbide, nitride or boride, mostly measured as liquid drops and then raised by 28% (the median by which the solid metals' calculated surface energies exceed their liquids' measured surface tensions), were 1.3 J/m² too high on average, and their differences hardly beat predicting none (1.15 against 1.26 J/m²). The work functions of 41 faces, nearly all of elements, were 0.31 eV off, and 0.11 eV too low on average. Works between other compounds, and the distance, are unchecked. About a fifth of the library was added after this comparison: most of its magnets, ordered alloys and semimetals, every crystal of over 24 atoms, and those with Pr, Nd or a noble gas.", "properties": {"work of separation": {"bar": "missed, with an error in a change of 1.18 J/m², against a bar of 0.45 and 1.44 for predicting no change", "least_change_taken_as_resolved": "1.45 J/m²"}, "contact potential": {"bar": "missed, with an error in a change of 0.41 eV, against a bar of 0.30 and 0.82 for predicting no change", "least_change_taken_as_resolved": "0.45 eV"}}}, "known_limit": "Where our DFT code holds a lanthanide's 4f shell in the core, it uses pslibrary's PAW files with an added f projector. That projector was set by agreement with VASP, so a repeat in VASP isn't wholly independent.", "warnings": ["The 4f electrons of Gd are held in the core, as for a trivalent atom, by pslibrary's PAW files with an added f projector that was set by agreement with VASP.", "Nothing tests how far the two crystals would react in time, or whether this interface could be grown. Other faces, endings or oxygen contents can give very different values."], "caution": "Some of these results are doubtful; see the notes after them.", "substrate": {"formula": "NbIr", "space_group": "P4/mmm", "lattice_lengths_A": [2.853, 2.853, 3.857], "face": "(100)", "cells_in_the_ending": 1, "outer_planes_before_relaxing": "Nb, Ir at 1.4 Å, Nb at 2.9 Å", "on_the_relaxed_bare_face": "each element's outermost atom lies at a depth of 0.0 Å for Nb and 1.3 Å for Ir", "bare_work_function_eV": 3.87}, "film": {"formula": "Gd2BiO2", "space_group": "I4/mmm", "lattice_lengths_A": [3.882, 3.882, 13.511], "face": "(101)", "cells_in_the_ending": 1, "outer_planes_before_relaxing": "Bi, O at 0.9 Å, Gd at 1.2 Å, Gd at 2.5 Å", "on_the_relaxed_bare_face": "each element's outermost atom lies at a depth of 0.0 Å for Bi, 0.1 Å for O and 0.4 Å for Gd", "note": "The lattice lengths are the unstrained crystal's, and the bare levels the strained film's.", "bare_work_function_eV": 3.64}, "fit": "2 cells of Gd₂BiO₂(101) on 5 of NbIr(100), with [010] along [001], in 55.0 Å² and 90 atoms; the film is strained by +1.5% and −0.7% in the plane and +0.4% along its normal", "values": {"work_of_separation_J_per_m2": 2.33, "shortest_distance_across_A": 2.03, "contact_potential_eV": -0.23}, "standard_errors": {}, "definitions": {"work_of_separation_J_per_m2": "The energy to part the interface into two relaxed slabs, with the film still strained.", "shortest_distance_across_A": "The shortest distance between an atom of the substrate and one of the film.", "contact_potential_eV": "The film's work function less the substrate's, on the bare faces that join."}, "search": ["the learned potential PET-MAD, with D3's dispersion, relaxed 48 placings of 6 pairs of endings, and has a work of separation of 2.50 J/m² for this one", "NbIr ends, before relaxing and in one cell of its face, in Nb, Ir at 1.4 Å, Nb at 2.9 Å", "Gd₂BiO₂ ends, before relaxing and in one cell of its face, in Bi, O at 0.9 Å, Gd at 1.2 Å, Gd at 2.5 Å", "NbIr's (100) is (110) on the fcc-like axes that are often used for it", "the potential has no spin, and was given Y in place of Gd"], "other_endings": ["in the same DFT with NbIr ending in Ir, Nb at 1.4 Å, Ir at 2.9 Å, which ranks 0.22 J/m² behind: contact potential −0.90 eV and work of separation 2.13 J/m², with a bare work function of 4.54 eV for NbIr and O–Ir nearest across (its joined cell's furthest atom, of Bi, moved 0.83 Å)", "in the same DFT with NbIr ending in Ir, Nb at 1.4 Å, Ir at 2.9 Å and Gd₂BiO₂ ending in Gd, O at 0.3 Å, Bi at 1.2 Å, O at 2.2 Å, which ranks 0.47 J/m² behind: contact potential −2.02 eV and work of separation 2.00 J/m², with a bare work function of 4.54 eV for NbIr, a bare work function of 2.51 eV for Gd₂BiO₂ and O–Ir nearest across (its joined cell's furthest atom, of Bi, moved 0.80 Å)"], "bonding": "shortest distance across 2.03 Å (O–Nb, the film's atom first); contacts within 1.17 times their covalent radii and 0.7 Å of both atoms' shortest: O–Nb 5.5 per nm² at 2.03–2.16 Å, Bi–Nb 7.3 per nm² at 2.90–3.00 Å, Bi–Ir 3.6 per nm² at 2.94–3.08 Å", "structure": {"cell_A": [[0.0, 3.857, 0.0], [-14.264, 0.0, 0.0], [0.0, 0.0, 43.2]], "symbols": "Ir Nb Ir Nb Ir Nb Ir Nb Ir Nb Ir Nb Ir Nb Ir Nb Ir Nb Ir Nb Ir Nb Ir Nb Ir Nb Ir Nb Ir Nb Ir Nb Ir Nb Ir Nb Ir Nb Ir Nb Ir Nb Ir Nb Ir Nb Ir Nb Ir Nb O Gd Gd O Bi O Gd Gd O Bi O Gd Gd O Bi O Gd Gd O Bi O Gd Gd O Bi O Gd Gd O Bi O Gd Gd O Bi O Gd Gd O Bi", "substrate_atoms": 50, "positions_from_the_learned_potential_A": [[-9.98, 1.93, 7.59], [-11.41, 0.01, 8.74], [-9.98, 1.93, 10.29], [-11.41, 0.0, 11.72], [-9.99, 1.93, 13.15], [-11.41, 0.0, 14.58], [-9.97, 1.92, 16.0], [-11.4, 3.84, 17.35], [-9.98, 1.94, 18.87], [-11.56, 3.8, 20.07], [-7.13, 1.93, 7.59], [-8.56, 0.01, 8.74], [-7.13, 1.93, 10.29], [-8.56, 0.0, 11.72], [-7.13, 1.93, 13.15], [-8.56, 0.0, 14.58], [-7.13, 1.94, 16.02], [-8.54, 0.02, 17.41], [-7.14, 1.99, 18.97], [-8.59, 0.05, 20.28], [-4.28, 1.93, 7.59], [-5.7, 0.01, 8.74], [-4.28, 1.93, 10.29], [-5.71, 0.0, 11.72], [-4.28, 1.93, 13.15], [-5.71, 0.0, 14.58], [-4.29, 1.93, 16.02], [-5.71, 0.03, 17.43], [-4.3, 1.96, 18.91], [-5.79, 0.09, 20.31], [-1.42, 1.93, 7.59], [-2.85, 0.01, 8.74], [-1.43, 1.93, 10.29], [-2.85, 0.0, 11.72], [-1.43, 1.93, 13.15], [-2.85, 0.0, 14.58], [-1.42, 1.92, 16.01], [-2.88, 3.84, 17.4], [-1.36, 1.9, 18.9], [-2.62, 0.08, 20.15], [-12.83, 1.93, 7.59], [-14.26, 0.01, 8.74], [-12.84, 1.93, 10.29], [-0.0, 0.0, 11.72], [-12.84, 1.93, 13.15], [0.0, 0.0, 14.58], [-12.85, 1.92, 16.0], [-0.02, 3.84, 17.41], [-12.89, 1.84, 18.88], [-14.21, 3.6, 20.46], [-2.58, 2.75, 35.61], [-1.65, 0.82, 35.16], [-11.34, 0.82, 33.99], [-10.3, 2.75, 33.71], [-14.05, 2.73, 33.14], [-10.86, 0.83, 31.87], [-2.68, 0.83, 31.46], [-12.59, 0.8, 30.39], [-11.51, 2.76, 30.06], [-1.09, 2.77, 29.12], [-12.07, 0.86, 28.19], [-10.99, 2.82, 27.86], [-13.75, 0.99, 26.7], [-12.69, 2.91, 26.28], [-2.28, 2.91, 25.42], [-13.45, 1.11, 24.39], [-12.41, 3.06, 24.08], [-0.97, 1.26, 23.06], [-14.19, 3.17, 22.46], [-3.99, 2.08, 21.84], [-9.71, 0.82, 35.61], [-8.78, 2.75, 35.16], [-4.2, 2.75, 33.99], [-3.17, 0.82, 33.71], [-6.92, 0.8, 33.14], [-3.73, 2.75, 31.87], [-9.81, 2.75, 31.46], [-5.46, 2.72, 30.39], [-4.38, 0.83, 30.06], [-8.23, 0.84, 29.12], [-4.94, 2.79, 28.19], [-3.86, 0.9, 27.86], [-6.65, 2.67, 26.72], [-5.56, 0.75, 26.39], [-9.45, 0.68, 25.18], [-6.02, 2.55, 24.48], [-4.81, 0.53, 24.39], [-7.51, 2.14, 22.93], [-7.15, 0.19, 21.95], [-10.37, 1.81, 21.95]], "relaxed_positions_A": [[-9.98, 1.93, 7.59], [-11.41, 0.01, 8.74], [-9.98, 1.93, 10.29], [-11.41, 0.0, 11.72], [-9.99, 1.93, 13.15], [-11.41, 0.0, 14.58], [-9.98, 1.93, 15.97], [-11.43, 3.84, 17.36], [-10.02, 1.94, 18.82], [-11.56, 3.86, 20.05], [-7.13, 1.93, 7.59], [-8.56, 0.01, 8.74], [-7.13, 1.93, 10.29], [-8.56, 0.0, 11.72], [-7.13, 1.93, 13.15], [-8.56, 0.0, 14.58], [-7.14, 1.93, 15.97], [-8.56, 0.01, 17.37], [-7.16, 1.96, 18.84], [-8.58, 0.04, 20.21], [-4.28, 1.93, 7.59], [-5.7, 0.01, 8.74], [-4.28, 1.93, 10.29], [-5.71, 0.0, 11.72], [-4.28, 1.93, 13.15], [-5.71, 0.0, 14.58], [-4.28, 1.93, 15.98], [-5.71, 0.01, 17.36], [-4.3, 1.93, 18.84], [-5.85, 0.04, 20.2], [-1.42, 1.93, 7.59], [-2.85, 0.01, 8.74], [-1.43, 1.93, 10.29], [-2.85, 0.0, 11.72], [-1.43, 1.93, 13.15], [-2.85, 0.0, 14.58], [-1.42, 1.93, 15.98], [-2.86, 3.84, 17.38], [-1.37, 1.9, 18.87], [-2.68, 0.04, 20.06], [-12.83, 1.93, 7.59], [-14.26, 0.01, 8.74], [-12.84, 1.93, 10.29], [-0.0, 0.0, 11.72], [-12.84, 1.93, 13.15], [0.0, 0.0, 14.58], [-12.85, 1.93, 15.97], [-0.02, 3.84, 17.4], [-12.91, 1.88, 18.85], [-14.22, 3.65, 20.44], [-2.51, 2.84, 35.7], [-1.58, 0.91, 35.25], [-11.26, 0.91, 34.08], [-10.23, 2.84, 33.8], [-13.98, 2.81, 33.23], [-10.79, 0.91, 31.96], [-2.61, 0.91, 31.55], [-12.52, 0.88, 30.48], [-11.44, 2.85, 30.15], [-1.02, 2.86, 29.22], [-12.0, 0.94, 28.28], [-10.92, 2.91, 27.95], [-13.73, 1.06, 26.74], [-12.6, 2.98, 26.32], [-2.17, 2.97, 25.51], [-13.43, 1.19, 24.41], [-12.39, 3.13, 24.07], [-1.01, 1.34, 23.08], [-14.16, 3.24, 22.43], [-4.1, 2.04, 21.77], [-9.64, 0.91, 35.7], [-8.71, 2.84, 35.25], [-4.13, 2.84, 34.08], [-3.1, 0.91, 33.8], [-6.84, 0.89, 33.23], [-3.66, 2.84, 31.96], [-9.74, 2.84, 31.55], [-5.38, 2.81, 30.48], [-4.3, 0.92, 30.15], [-8.15, 0.93, 29.22], [-4.87, 2.87, 28.28], [-3.79, 0.98, 27.95], [-6.61, 2.76, 26.79], [-5.5, 0.84, 26.48], [-9.34, 0.39, 25.12], [-5.94, 2.64, 24.55], [-4.65, 0.61, 24.49], [-7.37, 2.1, 22.93], [-7.19, 0.14, 21.85], [-10.3, 1.89, 21.89]], "largest_force_eV_per_A": 0.033}, "notes_on_the_results": {"warnings": ["The joined cell has rearranged, moving an atom of O in Gd₂BiO₂ by 1.3 Å, and another search could end elsewhere."]}, "run_times": ["structure search with the learned potential PET-MAD and D3 (90 atoms): 249 s on 16 vCPUs (AMD EPYC).", "r²SCAN+rVV10 relaxation of a slab in our DFT code, 5 runs (40 to 90 atoms): 110 to 1,428 s each on 16 vCPUs (AMD EPYC, Intel Xeon).", "r²SCAN+rVV10 single point of a slab in our DFT code, 5 runs (40 to 90 atoms): 60 to 1,288 s each on 16 vCPUs (AMD EPYC, Intel Xeon).", "r²SCAN+rVV10 relaxation of a slab in our DFT code, 2 runs (50 atoms): 48 to 84 s each on 16 vCPUs (AMD EPYC).", "r²SCAN+rVV10 single point of a slab in our DFT code, 2 runs (50 atoms): 25 to 36 s each on 16 vCPUs (AMD EPYC)."]}